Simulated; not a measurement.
{"formula": "C8H12CuN6O6", "space_group": "P-1", "property": "electric field gradients and quadrupole couplings", "method": {"name": "r²SCAN+rVV10", "program": "dft", "known_error": "In our tests on 74 crystals, none a known magnet or with a U, 83 quadrupole couplings lay typically 10% from the measured ones, but small ones can be far off, and in four salts with nearly degenerate d orbitals Fe's Mössbauer splittings were mostly 1.6 to 3 times too large."}, "notes": ["The gradients are for atoms at rest. Vzz is the tensor's principal value of largest size. A coupling is the size of eQVzz/h, for the isotope's tabulated quadrupole moment Q (Stone, IAEA, INDC(NDS)-0833, 2021). A site's number counts its element's sites in the structure's order.", "The gradients are those of the magnetic state, whose order, uneven filling of the orbitals or slight distortion can give a site a gradient or an asymmetry that the structure's symmetry forbids. Where it makes a site's atoms differ, the largest is given. An NQR line leaves out the hyperfine field of that order, which would split it.", "Our tests had no ²H, and no ¹⁴N in a molecule. Where water or a CH₃, NH₃ or NH₄ group turns, a measured coupling is an average, and can be far smaller.", "The remaining notes are on the crystal's structure and ground state.", "Without a U, the gap in r²SCAN+rVV10 of a compound with moments on an open d shell can be several times too narrow.", "r²SCAN+rVV10 can choose the wrong magnetic order, or give one to a crystal that really has none."], "caution": "Some of these results are doubtful; see the notes after them.", "structure": {"cell": {"a": 5.032, "b": 6.765, "c": 9.776, "alpha": 75.54, "beta": 82.21, "gamma": 79.06}, "sites": [["Cu", "1a", 0, 0, 0], ["C", "2i", 0.0335, 0.4274, 0.293], ["C", "2i", 0.0546, 0.6271, 0.2095], ["C", "2i", 0.2199, 0.7619, 0.2418], ["C", "2i", 0.4876, 0.8125, 0.4069], ["O", "2i", 0.252, 0.388, 0.9326], ["O", "2i", 0.3534, 0.6779, 0.3552], ["O", "2i", 0.3784, 0.7963, 0.8757], ["N", "2i", 0.008, 0.2634, 0.3597], ["N", "2i", 0.0924, 0.2879, 0.8994], ["N", "2i", 0.2168, 0.9435, 0.1608], ["H", "2i", 0.3315, 0.0368, 0.1852], ["H", "2i", 0.3077, 0.6834, 0.8561], ["H", "2i", 0.3342, 0.9331, 0.4392], ["H", "2i", 0.3649, 0.1195, 0.675], ["H", "2i", 0.4129, 0.2865, 0.5028], ["H", "2i", 0.5041, 0.7284, 0.9484]], "relaxed_in": "r²SCAN+rVV10", "starting_structure": "a measured one from the Crystallography Open Database"}, "values": {"sites": {"Cu": {"Vzz_1e21_V_per_m2": -9.34, "asymmetry": 0.54, "Vzz_axis": "at 89° to its shortest bond (to N)", "isotope": "63Cu", "quadrupole_coupling_size_MHz": 49.7, "highest_NQR_line_MHz": 26.0}, "C1": {"Vzz_1e21_V_per_m2": -3.29, "asymmetry": 0.04}, "C2": {"Vzz_1e21_V_per_m2": 1.63, "asymmetry": 0.58}, "C3": {"Vzz_1e21_V_per_m2": -2.89, "asymmetry": 0.56}, "C4": {"Vzz_1e21_V_per_m2": 5.56, "asymmetry": 0.06}, "O1": {"Vzz_1e21_V_per_m2": 19.3, "asymmetry": 0.96, "isotope": "17O", "quadrupole_coupling_size_MHz": 12.0, "highest_NQR_line_MHz": 3.19}, "O2": {"Vzz_1e21_V_per_m2": 16.0, "asymmetry": 0.51, "isotope": "17O", "quadrupole_coupling_size_MHz": 9.91, "highest_NQR_line_MHz": 2.84}, "O3": {"Vzz_1e21_V_per_m2": -13.1, "asymmetry": 0.86, "isotope": "17O", "quadrupole_coupling_size_MHz": 8.1, "highest_NQR_line_MHz": 2.19}, "N1": {"Vzz_1e21_V_per_m2": -8.38, "asymmetry": 0.24, "isotope": "14N", "quadrupole_coupling_size_MHz": 4.14, "highest_NQR_line_MHz": 3.36}, "N2": {"Vzz_1e21_V_per_m2": -8.78, "asymmetry": 0.06, "isotope": "14N", "quadrupole_coupling_size_MHz": 4.34, "highest_NQR_line_MHz": 3.32}, "N3": {"Vzz_1e21_V_per_m2": 3.41, "asymmetry": 0.54, "isotope": "14N", "quadrupole_coupling_size_MHz": 1.69, "highest_NQR_line_MHz": 1.49}, "H1": {"Vzz_1e21_V_per_m2": 3.25, "asymmetry": 0.11, "isotope": "2H", "quadrupole_coupling_size_MHz": 0.224, "highest_NQR_line_MHz": 0.174}, "H2": {"Vzz_1e21_V_per_m2": 3.97, "asymmetry": 0.1, "isotope": "2H", "quadrupole_coupling_size_MHz": 0.274, "highest_NQR_line_MHz": 0.212}, "H3": {"Vzz_1e21_V_per_m2": 2.67, "asymmetry": 0.11, "isotope": "2H", "quadrupole_coupling_size_MHz": 0.185, "highest_NQR_line_MHz": 0.144}, "H4": {"Vzz_1e21_V_per_m2": 2.68, "asymmetry": 0.1, "isotope": "2H", "quadrupole_coupling_size_MHz": 0.186, "highest_NQR_line_MHz": 0.144}, "H5": {"Vzz_1e21_V_per_m2": 2.78, "asymmetry": 0.1, "isotope": "2H", "quadrupole_coupling_size_MHz": 0.192, "highest_NQR_line_MHz": 0.149}, "H6": {"Vzz_1e21_V_per_m2": 3.36, "asymmetry": 0.14, "isotope": "2H", "quadrupole_coupling_size_MHz": 0.232, "highest_NQR_line_MHz": 0.182}}}, "ground_state": {"method": "r²SCAN+rVV10", "program": "dft", "energy_above_hull_meV_per_atom": 362, "magnetic_order": "ferromagnetic", "kind_of_order_is_decided_in_this_method": false}, "notes_on_the_results": {"notes": ["By Löwdin's projections, Cu's d orbitals hold 9.34 electrons, and dxy + dx²−y² − (dxz + dyz)/2 − dz² is −0.52, with z along the axis of Vzz. These counts move charge from anions to cations, so they compare only between sites with like neighbours, and to about 0.03 electron. A positive imbalance makes Vzz more positive, but uneven p orbitals, which aren't counted, often outweigh it.", "Where the asymmetry is near 1, Vzz's sign and axis say little.", "The remaining notes are on the crystal's structure and ground state.", "Its volume ends 5% smaller than in the measured structure from which it began. The calculation leaves out thermal and zero-point expansion.", "The magnetic order is undecided, since the lowest states are too close to rank with confidence.", "The gap depends on the order: in r²SCAN+rVV10 and on the same k-points, another state, with opposed spins and no net moment, has a gap that is 0.07 eV wider."]}, "run_times": {"this_property": ["r²SCAN+rVV10 single point with electric field gradients (33 atoms, 144 k-points, spin-polarised): 39 s on 16 vCPUs (AMD EPYC).", "r²SCAN+rVV10 single point (33 atoms, 144 k-points, spin-polarised): 61 s on 16 vCPUs (AMD EPYC).", "Together these used 27 vCPU-minutes."]}}